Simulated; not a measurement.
{"formula": "Na3PaSe4", "space_group": "Cmmm", "property": "orbital make-up of the electronic states", "method": {"name": "r²SCAN+rVV10, with Löwdin's projections of the states", "program": "our DFT code", "known_error": "In our tests on 61 crystals, our DFT code and VASP agreed within 0.05 eV on a centre and 1 point on a share nine times in ten, but another choice of orbitals often changes a share by 10 to 60% of itself, and typically moves a centre by 0.1 eV, or by 0.3 for an early metal's d and 0.7 for a metal's p."}, "notes": ["Our DFT code projects the states on free atoms' orbitals, made orthogonal by Löwdin's method, and our own script averages over energy, so counts and shares are approximate.", "A shell's centre is the mean energy of the middle 80% of its filled states, over all its element's atoms, and its marks are the means around their 10% and 90% points. Its count includes its share of the bonds, so a formally empty shell has one too.", "Energies are from the valence-band top, and states are counted down to −12 eV, or −17 for Pa 6d and Se 4p. A shell may have gaps between its marks, so its centre is a mean and needn't be a level. Weight in a distant band can pull a mark far out, and the centre too.", "In reality the 5f states of Pa are much changed by spin–orbit coupling and by correlation, which are left out, so their figures are only a rough guide.", "The shares of the highest filled and the lowest empty state are means over any states that are degenerate with them. Those within 0.3 eV can differ, since a flatter band nearby can outweigh that state.", "The rest of the states lies in shells that aren't named, such as most elements' outer s, or in no orbital, as between the atoms. Most metals' empty p shells aren't projected on, so their neighbours' counts and shares take in part of that weight.", "The d shell of Pa is wide enough to take in part of the neighbours' states, so its weight in the filled states can be too high.", "These states are calculated without spin–orbit coupling, which would split Se 4p.", "The remaining notes are on the crystal's structure and ground state.", "Few compounds of Pa have been made, so a missing competing phase is likelier than usual.", "The gap in r²SCAN+rVV10 is typically 20 to 30% too narrow, by our tests.", "With spin–orbit coupling a gap in r²SCAN+rVV10 is usually too narrow, so it needn't be nearer the real one than the gap without."], "caution": "The crystal's structure or ground state is in some doubt; see the notes after the results.", "structure": {"cell": {"a": 8.341, "b": 11.581, "c": 4.211}, "sites": [["Na", "2a", 0, 0, 0], ["Na", "4f", 0.25, 0.25, 0.5], ["Pa", "2b", 0.5, 0, 0], ["Se", "4h", 0.2702, 0, 0.5], ["Se", "4i", 0, 0.2679, 0]], "relaxed_in": "r²SCAN+rVV10", "starting_structure": "a calculated one from the Open Quantum Materials Database"}, "values": {"filled_shells": {"Pa 6d": {"electrons_per_atom": 2.8, "centre_eV": null, "lower_mark_eV": null, "upper_mark_eV": -1.2}, "Pa 5f": {"electrons_per_atom": 1.7, "centre_eV": -0.97, "lower_mark_eV": -2.5, "upper_mark_eV": -0.4}, "Se 4p": {"electrons_per_atom": 4.7, "centre_eV": -1.49, "lower_mark_eV": -2.8, "upper_mark_eV": -0.3}}, "shares_within_0.3_eV_of_the_valence_band_top_percent": {"Se 4p": 91, "Pa 5f": 6, "Pa 6d": 2, "the rest": 1}, "shares_within_0.3_eV_of_the_conduction_band_bottom_percent": {"Pa 5f": 95, "Pa 6d": 2, "Se 4p": 2, "the rest": 1}, "shares_of_the_highest_filled_state_percent": {"Se 4p": 94, "Pa 5f": 4, "Pa 6d": 1, "the rest": 1}, "shares_of_the_lowest_empty_state_percent": {"Pa 5f": 97, "Se 4p": 1, "the rest": 3}}, "ground_state": {"method": "r²SCAN+rVV10", "program": "our DFT code", "energy_above_hull_meV_per_atom": 28, "magnetic_order": "none"}, "notes_on_the_results": {"notes": ["Part of Pa 6d lies far down, among the s bands, which pull its lower mark down to −11.7 eV, and can pull its centre too, which comes out at −3.55 eV, so neither is given as a value.", "The remaining notes are on the crystal's structure and ground state.", "The crystal lies 28 meV per atom above another structure of this formula, one built by analogy with a form of Li₃PaSe₄, in space group P2/c."]}, "run_times": {"this_property": ["Our DFT code, r²SCAN+rVV10 single point with density of states (8 atoms, 96 k-points, 832-point k-mesh for the density of states): 20 s on 16 vCPUs (AMD EPYC)."]}}